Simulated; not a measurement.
{"formula": "Zr2MnOs3", "space_group": "R-3m", "property": "magnetic ground state among collinear orders", "method": {"name": "r²SCAN", "program": "dft", "known_error": "On metals of V to Ni other than oxides and halides in our tests, it told rightly whether a magnet has a net moment or is an antiferromagnet in 82 of 96, made strong magnets' net moments 14% too large on average, and gave moments to 13 of 22 that have no magnetic order. Its competing phases and elements may have used any of our builds. Put on one zero, their energies agreed within 0.13 meV per atom in nine of ten, but about one magnetic run in fifty ended in another state."}, "notes": ["The moments are spins alone, and a site's is that within a sphere whose radius is about 0.4 of its atom's shortest bond.", "The values with spin–orbit coupling rest on a further run, with no atom moved and the spins started along c. All the others leave it out.", "The polarisation is averaged over about 0.1 eV.", "Moments that are too large can reverse the polarisation's sign, as they do in iron.", "In our tests r²SCAN made most magnetic metals' net moments too large, a few by over half. A weak moment can be several times too large, and even a large one may not be real."], "caution": "Some of these results are doubtful; see the notes after them.", "values": {"magnetic_order": "ferromagnetic", "kind_of_order_is_decided_in_this_method": true, "net_moment_μB_per_formula_unit": 2.31, "magnetisation_T": 0.27, "site_moments_μB": {"Zr": -0.12, "Mn": 3.06, "Os": -0.11}, "spin_polarisation_at_fermi_level_percent": 5, "with_spin_orbit": {"sizes_of_spin_moments_μB": {"Mn": 3.05}, "net_spin_moment_μB_per_formula_unit": 2.47}, "without_it_on_the_same_k_points": {"sizes_of_spin_moments_μB": {"Mn": 3.07}, "net_spin_moment_μB_per_formula_unit": 2.46}, "list_of_orders": [{"order": "parallel spins", "energy_meV_per_magnetic_atom": 0}, {"order": "spins opposed in 1/6 of the Mn–Mn pairs at 5.12 Å", "energy_meV_per_magnetic_atom": 50}, {"order": "spins opposed in 1/3 of the Mn–Mn pairs at 5.12 Å", "energy_meV_per_magnetic_atom": 83}, {"order": "spins opposed in 2/3 of the Mn–Mn pairs at 5.12 Å", "energy_meV_per_magnetic_atom": 174}, {"order": "spins opposed in all of the Mn–Mn pairs at 5.12 Å", "energy_meV_per_magnetic_atom": 278}]}, "structure": {"cell": {"a": 5.262, "c": 12.374}, "sites": [["Zr", "6c", 0, 0, 0.3754], ["Mn", "3a", 0, 0, 0], ["Os", "9d", 0.5, 0, 0.5]], "relaxed_in": "r²SCAN", "starting_structure": "a calculated one, made by putting other elements into a structure from the Materials Project or the Crystallography Open Database and relaxing it with the learned potential PET-OMat"}, "ground_state": {"method": "r²SCAN", "program": "dft", "energy_above_hull_meV_per_atom": 24}, "notes_on_the_results": {"notes": ["By their coarse meshes of k-points, the list's energies can be several meV off.", "This is the lowest state found from five collinear starts. The list's distances and energies, per Mn, are from rougher runs with fewer k-points, on the structure relaxed from parallel spins. With the two compared states relaxed and with the full k-points, the best other state of short period (spins opposed in 1/3 of the pairs at 5.12 Å) lies 76 meV per Mn higher. An order that turns over less often, as with two layers up and two down, or unevenly, as with one spin in four, lies closer to parallel spins, at +50 meV per Mn in the rougher runs, but isn't counted as the best other state."]}}